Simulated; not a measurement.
{"formula": "NbPd4Pt4", "space_group": "I4/mmm", "property": "relaxed structure and formation energy", "method": {"name": "r²SCAN", "program": "our DFT code", "known_error": "On alloys and other crystals with few anions or none in our tests, it missed measured formation enthalpies by 0.05 eV per atom and volumes by 1.5% on average. Its competing phases and elements may have used any of our builds. Put on one zero, their energies agreed within 0.13 meV per atom in nine of ten, but about one magnetic run in fifty ended in another state."}, "notes": ["A learned potential took the relaxation's first steps, and DFT finished it. No distortion of lower symmetry was looked for, except any that an order of spins or orbitals brings, so the crystal may be unstable against one.", "The values with spin–orbit coupling rest on a further run, with no atom moved. All the others leave it out. In our tests on six compounds, our DFT code and VASP differed by 0.01 eV per atom on average in the coupling's effect on the formation energy.", "The hull is built from a list of measured and predicted phases of these elements, in the same method. Most of those were relaxed by a learned potential and then loosely by DFT, which in a few left the potential's cell as it was.", "In our tests the cohesive energies of 22 transition metals missed by 0.4 eV per atom on average, and a compound carries its elements' errors in proportion.", "The states at the Fermi level are averaged over about 0.1 eV.", "The formation energy is relative to bcc Nb, fcc Pd (ferromagnetic in r²SCAN, unlike the real metal; the moments lower that metal by about 10 meV per Pd atom) and fcc Pt.", "Our list of phases has no other structure of this formula, so none was compared."], "structure": {"cell": {"a": 8.329, "c": 3.961}, "sites": [["Nb", "2a", 0, 0, 0], ["Pd", "8i", 0.3304, 0, 0], ["Pt", "8h", 0.3365, 0.3365, 0]], "relaxed_in": "r²SCAN", "before_relaxation": {"source": "a calculated one from the Alexandria database", "space_group": "I4/mmm", "cell": {"a": 8.414, "c": 3.983}, "sites": [["Nb", "2a", 0, 0, 0], ["Pd", "8i", 0.3307, 0, 0], ["Pt", "8h", 0.3366, 0.3366, 0]]}}, "values": {"formation_energy_eV_per_atom": -0.375, "energy_above_hull_meV_per_atom": 0, "cohesive_energy_eV_per_atom": 5.44, "band_gap_eV": 0.0, "states_at_fermi_level_per_eV_per_atom": 0.95, "unenhanced_sommerfeld_coefficient_mJ_per_K2_per_mol_of_atoms": 2.24, "density_g_per_cm3": 15.7, "volume_Å3_per_atom": 15.27, "magnetic_order": "none", "formation_energy_with_spin_orbit_eV_per_atom": -0.362, "band_gap_with_spin_orbit_eV": 0.0, "states_at_fermi_level_with_spin_orbit_per_eV_per_atom": 0.95, "dimensions_of_bonding": 3, "is_polar": false, "nearest_neighbours_Å": {"Pt–Pt": 2.72, "Nb–Pd": 2.75}, "neighbours": {"Nb": "4 Pd at 2.75 Å and 8 Pt at 2.76 Å [cuboctahedron]", "Pd": "1 Nb at 2.75 Å, 6 Pt (4 at 2.78 and 2 at 2.80 Å) and 5 Pd (4 at 2.81 and 1 at 2.82 Å) [cuboctahedron]", "Pt": "4 Pt (2 at 2.72 and 2 at 2.84 Å), 2 Nb at 2.76 Å and 6 Pd (4 at 2.78 and 2 at 2.80 Å) [cuboctahedron]"}, "shortest_distances_of_other_pairs_Å": {"Nb–Nb": 3.96}, "lowest_mixture_of_other_formulas": [{"formula": "NbPd2Pt5", "space_group": "I4/mmm", "share_of_atoms": 0.41, "formation_energy_eV_per_atom": -0.422, "structure_is_from": "Alexandria"}, {"formula": "NbPd6Pt2", "space_group": "C2/m", "share_of_atoms": 0.385, "formation_energy_eV_per_atom": -0.337, "structure_is_from": "Alexandria"}, {"formula": "NbPd5Pt6", "space_group": "Immm", "share_of_atoms": 0.205, "formation_energy_eV_per_atom": -0.3, "structure_is_from": "Alexandria"}], "energy_above_that_mixture_meV_per_atom": -11}, "notes_on_the_results": {"notes": ["The relaxed crystal is itself among the listed phases, one from Alexandria.", "No lower state came from starting with parallel or opposed spins."]}, "run_times": {"relaxation_and_ground_state": ["The learned potential PET-MAD, first guess at the structure, which DFT may not use (9 atoms): 17 s on 4 vCPUs (AMD EPYC).", "Our DFT code, r²SCAN single point, 12 runs (9 atoms): from 9 s (360 k-points, light settings) to 30 s (320 k-points, spin-polarised, light settings) on 4 vCPUs (AMD EPYC), summing to 3.1 min.", "Our DFT code, r²SCAN single point, 6 runs (spin-polarised, light settings): from 9 s (18 atoms, 160 k-points) to 38 s (18 atoms, 180 k-points) on 16 vCPUs (AMD EPYC), summing to 99 s.", "Our DFT code, r²SCAN relaxation (9 atoms, 320 k-points, 5 steps): 17 s on 4 vCPUs (AMD EPYC).", "Our DFT code, r²SCAN single point with band energies (9 atoms, 320 k-points, bands at 159 k-points): 9 s on 16 vCPUs (AMD EPYC).", "Our DFT code, r²SCAN single point with density of states (9 atoms, 192 k-points, 1,536-point k-mesh for the density of states): 25 s on 4 vCPUs (AMD EPYC).", "Our DFT code, r²SCAN+SOC single point with density of states (9 atoms, 192 k-points, 1,536-point k-mesh for the density of states): 29 s on 16 vCPUs (AMD EPYC).", "Together these used 53 vCPU-minutes."]}}